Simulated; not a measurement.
{"material": "amorphous Si₀.₇Ta₀.₃O₂.₁₅ on InP", "family": "amorphous insulators on silicon, germanium and other cubic channels", "design": {"channel": "InP", "host": "Si", "guest": "Ta", "share": 0.3, "nitrogen": 0}, "what": "one periodic stack of amorphous Si₀.₇Ta₀.₃O₂.₁₅ and InP(001), with two interfaces", "formula": "In48Ta14O113P40Si33", "method": "A stack is periodic, with two abrupt interfaces on InP(001), and has no native oxide, interlayer, hydrogen or fixed charge. Both of the channel's faces end in In. The insulator has just enough extra anions to take the electrons of the faces' cut bonds. The insulator was melted and quenched between the faces by the learned potential PET-MAD, with every mass set to 25 u, under restraints that keep the channel whole, its back bonds free of anions, the anions apart and the film unpolarised. Then r²SCAN relaxed it for up to about eight steps at one k-point, with the channel's inner planes held, and lined up the two sides by the potentials at their atoms. The insulator's edges are medians over 6 cells of the glass alone, which PET-MAD quenched and r²SCAN relaxed. They are from PBE0 with 1/ε∞ of exact exchange, in one snapshot of PET-MAD's zero-point and 300 K vibrations. The channel's edges are HSE06's at r²SCAN's lattice, with the valence edge raised as spin–orbit coupling raises r²SCAN's. The code is our DFT code, but for the channel's lattice and spin–orbit shift and the glass's ε∞, which are VASP's.", "check_against_measurements": {"summary": "This method failed its check, against internal photoemission from one group on 12 channels and photoemission from seven groups on silicon. Between channels, a change in the insulator's conduction edge over the channel's valence edge was 0.68 eV off (root mean square), where 0.5 was allowed and predicting no change gives 0.70. A change of insulator was 0.69 eV off for electrons, against 0.64, and 0.87 for holes, against 0.92. Without silica, both were about twice as far off as predicting no change. Against internal photoemission, the conduction edges of insulators other than silica lay 0.5 eV too low on silicon, on average, and 0.5 eV too high on germanium. Barriers for holes were 0.7 eV too high on average, and Al₂O₃'s and HfO₂'s on silicon 0.9 to 2.3 eV too high. Nine of the alloy channels weren't compared, SiGe among them. The channel's gap, which the barrier for electrons subtracts, is unchecked, as are the density, the permittivity and the bonds.", "properties": {}}, "caveats": ["The potential feels no long-range field, and it sets where the ions near the interface end up, and so the interface's dipole. Melting eight pairs again in r²SCAN moved their mean barriers by up to 0.7 eV, and the standard errors leave that out.", "A stack has a gap if r²SCAN gives it over 0.3 eV at its one k-point. The others are averaged in, and the mean is unsound if they are the majority.", "By our own rule, a cell is partly crystallised if its cations' strongest Bragg peak is over half a perfect crystal's. Glassy ones have 0.15 to 0.4 of it, and some lie between.", "The hybrid's gaps of these glasses can miss those of real films by about 2 eV either way. Silica's is 9.9 eV against a measured 8.9 (Afanas'ev and Stesmans, 2000)."], "this_stack": {"electron_barrier_ev": 3.351, "hole_barrier_ev": 3.353, "r2scan_gap_at_one_k_point_ev": 1.658}, "mean_of_all_stacks": {"electron_barrier_ev": 2.918, "hole_barrier_ev": 3.788, "percent_with_a_gap": 100.0}, "partly_crystallised": false, "strongest_bragg_peak_of_the_cations": 0.182, "mean_atom_of_the_channel_faces": {"bonds_to_insulator_anions": 2.625, "bonds_to_insulator_cations": 0.312, "bonds_along_the_face": 0.0, "share_with_under_four_bonds": 0.0}, "largest_force_left_ev_angstrom": 0.117, "quench_ps": 13.8, "structure_from_learned_potential": {"lattice_angstrom": [[11.81, 0.0, 0.0], [0.0, 11.81, 0.0], [0.0, 0.0, 33.9]], "sites_fractional": [["In", 0.001, 0.0032, 0.4154], ["In", 0.2473, 0.2482, 0.4297], ["In", 0.9924, 0.4963, 0.4294], ["In", 0.2652, 0.7611, 0.4242], ["In", 0.5334, 0.9982, 0.438], ["In", 0.7497, 0.2387, 0.4604], ["In", 0.4706, 0.4726, 0.4506], ["In", 0.8063, 0.7523, 0.4449], ["P", 0.1211, 0.3685, 0.3877], ["P", 0.3861, 0.117, 0.396], ["P", 0.1339, 0.8747, 0.3816], ["P", 0.3824, 0.6078, 0.3949], ["P", 0.622, 0.3663, 0.4063], ["P", 0.8563, 0.1419, 0.3934], ["P", 0.6443, 0.8627, 0.3948], ["P", 0.8746, 0.6258, 0.3868], ["In", 0.9914, 0.2445, 0.3471], ["In", 0.2617, 0.0092, 0.346], ["In", 0.9981, 0.7476, 0.3447], ["In", 0.2511, 0.4991, 0.3481], ["In", 0.505, 0.2543, 0.3524], ["In", 0.7469, 0.9996, 0.3496], ["In", 0.5069, 0.7495, 0.3513], ["In", 0.7389, 0.4921, 0.3518], ["P", 0.125, 0.125, 0.3048], ["P", 0.375, 0.375, 0.3048], ["P", 0.125, 0.625, 0.3048], ["P", 0.375, 0.875, 0.3048], ["P", 0.625, 0.125, 0.3048], ["P", 0.875, 0.375, 0.3048], ["P", 0.625, 0.625, 0.3048], ["P", 0.875, 0.875, 0.3048], ["In", 0.0, 0.0, 0.2613], ["In", 0.25, 0.25, 0.2613], ["In", 0.0, 0.5, 0.2613], ["In", 0.25, 0.75, 0.2613], ["In", 0.5, 0.0, 0.2613], ["In", 0.75, 0.25, 0.2613], ["In", 0.5, 0.5, 0.2613], ["In", 0.75, 0.75, 0.2613], ["P", 0.125, 0.375, 0.2177], ["P", 0.375, 0.125, 0.2177], ["P", 0.125, 0.875, 0.2177], ["P", 0.375, 0.625, 0.2177], ["P", 0.625, 0.375, 0.2177], ["P", 0.875, 0.125, 0.2177], ["P", 0.625, 0.875, 0.2177], ["P", 0.875, 0.625, 0.2177], ["In", 0.0, 0.25, 0.1742], ["In", 0.25, 0.0, 0.1742], ["In", 0.0, 0.75, 0.1742], ["In", 0.25, 0.5, 0.1742], ["In", 0.5, 0.25, 0.1742], ["In", 0.75, 0.0, 0.1742], ["In", 0.5, 0.75, 0.1742], ["In", 0.75, 0.5, 0.1742], ["P", 0.125, 0.125, 0.1306], ["P", 0.375, 0.375, 0.1306], ["P", 0.125, 0.625, 0.1306], ["P", 0.375, 0.875, 0.1306], ["P", 0.625, 0.125, 0.1306], ["P", 0.875, 0.375, 0.1306], ["P", 0.625, 0.625, 0.1306], ["P", 0.875, 0.875, 0.1306], ["In", 1.0, 0.0002, 0.0898], ["In", 0.2485, 0.258, 0.087], ["In", 0.9985, 0.5035, 0.0845], ["In", 0.2505, 0.7524, 0.0851], ["In", 0.4986, 0.0011, 0.0865], ["In", 0.7445, 0.2563, 0.0896], ["In", 0.4914, 0.5078, 0.0862], ["In", 0.7492, 0.7512, 0.0867], ["P", 0.1282, 0.3786, 0.0398], ["P", 0.3834, 0.142, 0.0457], ["P", 0.1279, 0.8915, 0.043], ["P", 0.3756, 0.633, 0.0367], ["P", 0.6186, 0.3783, 0.0461], ["P", 0.8774, 0.1323, 0.0505], ["P", 0.638, 0.8888, 0.0442], ["P", 0.864, 0.6231, 0.0413], ["In", 0.9881, 0.2451, 0.0007], ["In", 0.2335, 0.0481, 0.0046], ["In", 0.9893, 0.7669, 0.0082], ["In", 0.2362, 0.5162, 0.9933], ["In", 0.5378, 0.2364, 0.9966], ["In", 0.771, 0.027, 0.998], ["In", 0.5273, 0.7553, 0.0011], ["In", 0.7362, 0.4746, 0.9948], ["Si", 0.5265, 0.606, 0.8606], ["Si", 0.0516, 0.3765, 0.8353], ["Ta", 0.2637, 0.0093, 0.7861], ["O", 0.3348, 0.7274, 0.6399], ["Si", 0.5504, 0.3352, 0.8582], ["O", 0.7388, 0.542, 0.5165], ["O", 0.905, 0.4571, 0.7417], ["O", 0.7429, 0.8794, 0.71], ["O", 0.1189, 0.1426, 0.9705], ["Si", 0.6041, 0.7426, 0.7816], ["O", 0.0142, 0.525, 0.6756], ["O", 0.3616, 0.6515, 0.7705], ["O", 0.2978, 0.8772, 0.5206], ["O", 0.853, 0.374, 0.6722], ["Si", 0.6902, 0.6373, 0.9332], ["O", 0.258, 0.1789, 0.9035], ["O", 0.302, 0.202, 0.5565], ["O", 0.2082, 0.4123, 0.6689], ["Si", 0.8071, 0.1565, 0.7402], ["Si", 0.0717, 0.6545, 0.9328], ["O", 0.2906, 0.0646, 0.8323], ["Ta", 0.0848, 0.9201, 0.6219], ["Si", 0.2827, 0.1285, 0.5978], ["O", 0.456, 0.5738, 0.7036], ["O", 0.5602, 0.2882, 0.8142], ["Si", 0.1478, 0.5358, 0.664], ["O", 0.9031, 0.917, 0.7648], ["O", 0.1678, 0.7503, 0.473], ["Ta", 0.2673, 0.3097, 0.5172], ["Si", 0.7162, 0.5732, 0.5631], ["O", 0.1993, 0.6357, 0.6926], ["O", 0.2531, 0.2231, 0.6307], ["Si", 0.466, 0.618, 0.5393], ["O", 0.0001, 0.0136, 0.6473], ["O", 0.5653, 0.9122, 0.566], ["O", 0.7204, 0.4516, 0.7924], ["O", 0.4072, 0.0725, 0.6081], ["O", 0.876, 0.9105, 0.8919], ["O", 0.3293, 0.8073, 0.7143], ["Ta", 0.2833, 0.3807, 0.7899], ["O", 0.9595, 0.4751, 0.528], ["Ta", 0.6262, 0.5907, 0.6933], ["Si", 0.8347, 0.8022, 0.5932], ["O", 0.8092, 0.2382, 0.6138], ["O", 0.0592, 0.3348, 0.9414], ["Ta", 0.1064, 0.1966, 0.9139], ["O", 0.1817, 0.4257, 0.5396], ["Si", 0.4163, 0.8537, 0.4977], ["O", 0.2723, 0.4723, 0.7446], ["O", 0.022, 0.0703, 0.8992], ["Ta", 0.7659, 0.2448, 0.9209], ["O", 0.747, 0.4508, 0.583], ["O", 0.7943, 0.1713, 0.6931], ["O", 0.1085, 0.4855, 0.8569], ["Si", 0.5503, 0.3814, 0.6356], ["O", 0.3683, 0.0583, 0.7452], ["O", 0.8409, 0.0211, 0.5106], ["O", 0.9365, 0.0361, 0.8289], ["Si", 0.6897, 0.8505, 0.6675], ["O", 0.1888, 0.0298, 0.596], ["O", 0.7674, 0.7493, 0.9272], ["Si", 0.3715, 0.7837, 0.7588], ["O", 0.8996, 0.6195, 0.4734], ["O", 0.9953, 0.5439, 0.9254], ["O", 0.6102, 0.7403, 0.6716], ["O", 0.1117, 0.6381, 0.5359], ["Si", 0.8706, 0.8345, 0.9308], ["O", 0.0331, 0.8929, 0.5244], ["O", 0.853, 0.1605, 0.9607], ["O", 0.106, 0.0168, 0.7776], ["O", 0.7756, 0.8919, 0.5639], ["O", 0.4609, 0.4506, 0.7714], ["O", 0.6173, 0.9597, 0.6498], ["O", 0.7078, 0.83, 0.4899], ["Ta", 0.4863, 0.9943, 0.9468], ["Si", 0.3926, 0.5441, 0.743], ["O", 0.6618, 0.0819, 0.4736], ["O", 0.1179, 0.4986, 0.4717], ["O", 0.9215, 0.8819, 0.4553], ["O", 0.6072, 0.0723, 0.9746], ["O", 0.5393, 0.8496, 0.9471], ["Si", 0.3009, 0.3131, 0.6627], ["O", 0.4557, 0.0586, 0.8962], ["Si", 0.3961, 0.1828, 0.9056], ["O", 0.4357, 0.2862, 0.8789], ["O", 0.5837, 0.6098, 0.5643], ["O", 0.3255, 0.2426, 0.703], ["O", 0.0636, 0.2716, 0.8659], ["O", 0.8702, 0.8958, 0.9741], ["O", 0.1789, 0.5802, 0.6193], ["Ta", 0.2539, 0.5411, 0.8813], ["O", 0.1605, 0.845, 0.6645], ["O", 0.7894, 0.8229, 0.6375], ["O", 0.3441, 0.2406, 0.7792], ["O", 0.3595, 0.6219, 0.5704], ["O", 0.9712, 0.8233, 0.5975], ["O", 0.3905, 0.6233, 0.871], ["O", 0.9909, 0.7653, 0.9367], ["Si", 0.4014, 0.1899, 0.7382], ["O", 0.6349, 0.4382, 0.7187], ["O", 0.7987, 0.6734, 0.579], ["O", 0.2701, 0.4816, 0.9308], ["O", 0.4997, 0.8227, 0.7664], ["Si", 0.8575, 0.5059, 0.4967], ["O", 0.3127, 0.44, 0.8389], ["O", 0.592, 0.5082, 0.6447], ["O", 0.6528, 0.2862, 0.8839], ["O", 0.2917, 0.8533, 0.7893], ["O", 0.6427, 0.1265, 0.5754], ["Ta", 0.7072, 0.2943, 0.574], ["O", 0.7731, 0.2781, 0.7619], ["O", 0.2012, 0.7815, 0.5823], ["O", 0.9259, 0.3864, 0.8158], ["O", 0.8546, 0.4056, 0.4626], ["O", 0.7923, 0.5822, 0.6888], ["Si", 0.9558, 0.967, 0.493], ["O", 0.4517, 0.5125, 0.5091], ["O", 0.1706, 0.2332, 0.4871], ["Si", 0.2689, 0.6743, 0.6016], ["Si", 0.8917, 0.489, 0.6942], ["Si", 0.8399, 0.3998, 0.7787], ["Si", 0.9708, 0.025, 0.7827], ["O", 0.7066, 0.8348, 0.7861], ["Si", 0.2569, 0.7549, 0.6783], ["Si", 0.7761, 0.2686, 0.6596], ["O", 0.9343, 0.1358, 0.7569], ["O", 0.8723, 0.3539, 0.9064], ["Ta", 0.5576, 0.0209, 0.6025], ["O", 0.5133, 0.9532, 0.4991], ["O", 0.5692, 0.6808, 0.8231], ["Ta", 0.6017, 0.3613, 0.7649], ["O", 0.3937, 0.8568, 0.4499], ["O", 0.4248, 0.192, 0.9522], ["O", 0.5462, 0.4715, 0.8564], ["O", 0.1232, 0.649, 0.9775], ["O", 0.8032, 0.1194, 0.8853], ["O", 0.0359, 0.0582, 0.4716], ["Ta", 0.6896, 0.9546, 0.5195], ["O", 0.3503, 0.9637, 0.9702], ["O", 0.165, 0.6696, 0.8986], ["O", 0.6322, 0.6518, 0.7478], ["O", 0.4209, 0.3644, 0.6491], ["O", 0.531, 0.2313, 0.7373], ["O", 0.9023, 0.4034, 0.9835], ["O", 0.7692, 0.5272, 0.9372], ["O", 0.6392, 0.2912, 0.6562], ["O", 0.5567, 0.3408, 0.5889], ["O", 0.6272, 0.6312, 0.9767], ["Ta", 0.1563, 0.7922, 0.5249], ["Si", 0.768, 0.9176, 0.7545], ["Si", 0.9477, 0.423, 0.9386], ["O", 0.1319, 0.3447, 0.7972], ["Si", 0.9061, 0.0357, 0.8751], ["O", 0.5982, 0.6439, 0.8986], ["O", 0.672, 0.3056, 0.962], ["O", 0.7362, 0.2814, 0.5213], ["Si", 0.0896, 0.5142, 0.5178], ["O", 0.4653, 0.7328, 0.5126], ["O", 0.3619, 0.3361, 0.4713], ["O", 0.7307, 0.0521, 0.7566]]}, "structure_after_r2scan": {"lattice_angstrom": [[11.81, 0.0, 0.0], [0.0, 11.81, 0.0], [0.0, 0.0, 33.9]], "sites_fractional": [["In", 0.9989, 0.9971, 0.4185], ["In", 0.2476, 0.2473, 0.4268], ["In", 0.9849, 0.4889, 0.4294], ["In", 0.263, 0.7549, 0.4257], ["In", 0.5269, 0.9895, 0.4399], ["In", 0.7462, 0.227, 0.4608], ["In", 0.4675, 0.4629, 0.4507], ["In", 0.7986, 0.7439, 0.4445], ["P", 0.1193, 0.3684, 0.3869], ["P", 0.3851, 0.1118, 0.396], ["P", 0.1328, 0.872, 0.3834], ["P", 0.3821, 0.6037, 0.3953], ["P", 0.6197, 0.36, 0.4064], ["P", 0.8573, 0.1367, 0.3946], ["P", 0.6409, 0.8589, 0.3954], ["P", 0.8725, 0.6225, 0.3865], ["In", 0.9898, 0.2418, 0.3473], ["In", 0.2586, 0.006, 0.3463], ["In", 0.9972, 0.7466, 0.3453], ["In", 0.2501, 0.499, 0.3479], ["In", 0.5027, 0.2511, 0.3524], ["In", 0.7449, 0.9966, 0.3503], ["In", 0.5042, 0.7473, 0.3516], ["In", 0.7363, 0.4887, 0.352], ["P", 0.125, 0.125, 0.3048], ["P", 0.375, 0.375, 0.3048], ["P", 0.125, 0.625, 0.3048], ["P", 0.375, 0.875, 0.3048], ["P", 0.625, 0.125, 0.3048], ["P", 0.875, 0.375, 0.3048], ["P", 0.625, 0.625, 0.3048], ["P", 0.875, 0.875, 0.3048], ["In", 0.0, 0.0, 0.2613], ["In", 0.25, 0.25, 0.2613], ["In", 0.0, 0.5, 0.2613], ["In", 0.25, 0.75, 0.2613], ["In", 0.5, 0.0, 0.2613], ["In", 0.75, 0.25, 0.2613], ["In", 0.5, 0.5, 0.2613], ["In", 0.75, 0.75, 0.2613], ["P", 0.125, 0.375, 0.2177], ["P", 0.375, 0.125, 0.2177], ["P", 0.125, 0.875, 0.2177], ["P", 0.375, 0.625, 0.2177], ["P", 0.625, 0.375, 0.2177], ["P", 0.875, 0.125, 0.2177], ["P", 0.625, 0.875, 0.2177], ["P", 0.875, 0.625, 0.2177], ["In", 0.0, 0.25, 0.1742], ["In", 0.25, 0.0, 0.1742], ["In", 0.0, 0.75, 0.1742], ["In", 0.25, 0.5, 0.1742], ["In", 0.5, 0.25, 0.1742], ["In", 0.75, 0.0, 0.1742], ["In", 0.5, 0.75, 0.1742], ["In", 0.75, 0.5, 0.1742], ["P", 0.125, 0.125, 0.1306], ["P", 0.375, 0.375, 0.1306], ["P", 0.125, 0.625, 0.1306], ["P", 0.375, 0.875, 0.1306], ["P", 0.625, 0.125, 0.1306], ["P", 0.875, 0.375, 0.1306], ["P", 0.625, 0.625, 0.1306], ["P", 0.875, 0.875, 0.1306], ["In", 0.0009, 0.9979, 0.0894], ["In", 0.2476, 0.2577, 0.0873], ["In", 0.0023, 0.499, 0.0847], ["In", 0.2502, 0.7503, 0.0849], ["In", 0.5005, 0.9988, 0.0869], ["In", 0.7442, 0.2556, 0.0885], ["In", 0.4945, 0.5035, 0.0852], ["In", 0.7485, 0.7514, 0.087], ["P", 0.1242, 0.3702, 0.0385], ["P", 0.3823, 0.1391, 0.0467], ["P", 0.1261, 0.8875, 0.0418], ["P", 0.3715, 0.6271, 0.0362], ["P", 0.6188, 0.3731, 0.0425], ["P", 0.8719, 0.1232, 0.0498], ["P", 0.637, 0.886, 0.0437], ["P", 0.8699, 0.6248, 0.0422], ["In", 0.982, 0.2332, 0.9996], ["In", 0.2357, 0.0439, 0.0044], ["In", 0.9899, 0.7649, 0.0046], ["In", 0.2313, 0.5084, 0.9924], ["In", 0.5283, 0.2252, 0.9954], ["In", 0.767, 0.0211, 0.9953], ["In", 0.5204, 0.7533, 0.0018], ["In", 0.7464, 0.4897, 0.999], ["Si", 0.5138, 0.5905, 0.8608], ["Si", 0.0375, 0.3548, 0.8346], ["Ta", 0.2562, 0.9914, 0.7854], ["O", 0.3257, 0.7013, 0.6409], ["Si", 0.544, 0.3222, 0.8574], ["O", 0.7298, 0.5223, 0.5175], ["O", 0.8898, 0.436, 0.7415], ["O", 0.7341, 0.8567, 0.7096], ["O", 0.1156, 0.1286, 0.9692], ["Si", 0.5939, 0.7224, 0.7818], ["O", 0.0018, 0.5016, 0.6752], ["O", 0.3493, 0.6295, 0.7715], ["O", 0.2895, 0.867, 0.5227], ["O", 0.8402, 0.3518, 0.6726], ["Si", 0.6759, 0.6255, 0.9333], ["O", 0.2503, 0.171, 0.9], ["O", 0.2827, 0.1738, 0.5531], ["O", 0.197, 0.3888, 0.6684], ["Si", 0.7958, 0.1339, 0.7385], ["Si", 0.0635, 0.6403, 0.9313], ["O", 0.2862, 0.0415, 0.832], ["Ta", 0.0741, 0.8966, 0.623], ["Si", 0.2678, 0.1057, 0.5955], ["O", 0.441, 0.5535, 0.7044], ["O", 0.5317, 0.2705, 0.8139], ["Si", 0.1358, 0.5123, 0.6636], ["O", 0.8947, 0.8966, 0.7643], ["O", 0.1643, 0.7395, 0.4741], ["Ta", 0.2557, 0.2894, 0.5152], ["Si", 0.7074, 0.5532, 0.5641], ["O", 0.1873, 0.6107, 0.6927], ["O", 0.2394, 0.2034, 0.6276], ["Si", 0.4602, 0.6075, 0.5401], ["O", 0.99, 0.9876, 0.6495], ["O", 0.5618, 0.8947, 0.5675], ["O", 0.7046, 0.4241, 0.7919], ["O", 0.3927, 0.0517, 0.6061], ["O", 0.8696, 0.8914, 0.8887], ["O", 0.3181, 0.7822, 0.7148], ["Ta", 0.2707, 0.3536, 0.7894], ["O", 0.9525, 0.4639, 0.5278], ["Ta", 0.611, 0.5694, 0.6938], ["Si", 0.8248, 0.7808, 0.5932], ["O", 0.8039, 0.2182, 0.6129], ["O", 0.0528, 0.3188, 0.9404], ["Ta", 0.0987, 0.1787, 0.9132], ["O", 0.1724, 0.406, 0.5382], ["Si", 0.4097, 0.8466, 0.5006], ["O", 0.2556, 0.4509, 0.7456], ["O", 0.0164, 0.0499, 0.8981], ["Ta", 0.7577, 0.2314, 0.917], ["O", 0.7365, 0.4318, 0.5849], ["O", 0.7791, 0.1486, 0.6915], ["O", 0.0939, 0.4645, 0.8558], ["Si", 0.5371, 0.363, 0.6333], ["O", 0.361, 0.0297, 0.7425], ["O", 0.8331, 0.0068, 0.5123], ["O", 0.9272, 0.0222, 0.8272], ["Si", 0.6763, 0.8304, 0.6675], ["O", 0.174, 0.0067, 0.5959], ["O", 0.7581, 0.7315, 0.9222], ["Si", 0.3594, 0.7618, 0.7596], ["O", 0.8864, 0.6105, 0.4744], ["O", 0.985, 0.5305, 0.9261], ["O", 0.5979, 0.7193, 0.672], ["O", 0.1087, 0.622, 0.5363], ["Si", 0.8595, 0.8178, 0.9281], ["O", 0.0226, 0.8736, 0.5261], ["O", 0.8504, 0.1529, 0.9588], ["O", 0.0976, 0.9992, 0.7768], ["O", 0.7701, 0.8687, 0.5625], ["O", 0.4442, 0.4251, 0.7702], ["O", 0.6023, 0.94, 0.6513], ["O", 0.6942, 0.8196, 0.4887], ["Ta", 0.4779, 0.9797, 0.9469], ["Si", 0.3761, 0.522, 0.7435], ["O", 0.6577, 0.0704, 0.4743], ["O", 0.1104, 0.4889, 0.4713], ["O", 0.9149, 0.8718, 0.456], ["O", 0.5946, 0.0556, 0.9762], ["O", 0.5336, 0.8366, 0.9456], ["Si", 0.2887, 0.2894, 0.6604], ["O", 0.4477, 0.049, 0.897], ["Si", 0.3871, 0.1714, 0.9072], ["O", 0.441, 0.2778, 0.8854], ["O", 0.5764, 0.5951, 0.5656], ["O", 0.3162, 0.2152, 0.6996], ["O", 0.0472, 0.2505, 0.8653], ["O", 0.857, 0.8822, 0.9708], ["O", 0.1687, 0.5581, 0.619], ["Ta", 0.2407, 0.5214, 0.8794], ["O", 0.1507, 0.82, 0.665], ["O", 0.7744, 0.8049, 0.6366], ["O", 0.3203, 0.2092, 0.7756], ["O", 0.3515, 0.6044, 0.5704], ["O", 0.9612, 0.7998, 0.5987], ["O", 0.3761, 0.6041, 0.8677], ["O", 0.9812, 0.7508, 0.9354], ["Si", 0.3881, 0.1624, 0.7358], ["O", 0.6169, 0.4153, 0.7186], ["O", 0.7919, 0.6513, 0.58], ["O", 0.2591, 0.468, 0.9295], ["O", 0.4881, 0.8004, 0.7666], ["Si", 0.8497, 0.4948, 0.497], ["O", 0.299, 0.4109, 0.839], ["O", 0.5765, 0.4889, 0.6449], ["O", 0.6612, 0.2776, 0.875], ["O", 0.2797, 0.8342, 0.7891], ["O", 0.6306, 0.1105, 0.578], ["Ta", 0.6964, 0.2752, 0.5746], ["O", 0.7603, 0.254, 0.7605], ["O", 0.1939, 0.7627, 0.5838], ["O", 0.9119, 0.3637, 0.8148], ["O", 0.8483, 0.3951, 0.4626], ["O", 0.7773, 0.5589, 0.6886], ["Si", 0.948, 0.9516, 0.4951], ["O", 0.4488, 0.5078, 0.508], ["O", 0.1602, 0.2238, 0.4818], ["Si", 0.2598, 0.6528, 0.602], ["Si", 0.8785, 0.4674, 0.694], ["Si", 0.8254, 0.3756, 0.778], ["Si", 0.9623, 0.0065, 0.7812], ["O", 0.6973, 0.8138, 0.7855], ["Si", 0.2463, 0.7296, 0.6788], ["Si", 0.7658, 0.2472, 0.6581], ["O", 0.9242, 0.1143, 0.754], ["O", 0.8645, 0.3447, 0.9059], ["Ta", 0.5448, 0.0024, 0.6037], ["O", 0.5046, 0.9487, 0.502], ["O", 0.5618, 0.6661, 0.8244], ["Ta", 0.5857, 0.3359, 0.7644], ["O", 0.3909, 0.8492, 0.4524], ["O", 0.4026, 0.1734, 0.9548], ["O", 0.5386, 0.458, 0.8546], ["O", 0.1188, 0.6402, 0.9755], ["O", 0.7954, 0.0987, 0.8849], ["O", 0.0307, 0.0436, 0.4756], ["Ta", 0.6818, 0.9402, 0.5203], ["O", 0.3466, 0.9438, 0.9729], ["O", 0.1527, 0.652, 0.8957], ["O", 0.6201, 0.6294, 0.7485], ["O", 0.4086, 0.3417, 0.6469], ["O", 0.5176, 0.2052, 0.7369], ["O", 0.8969, 0.3926, 0.9833], ["O", 0.7496, 0.5122, 0.9381], ["O", 0.6293, 0.2717, 0.6521], ["O", 0.5437, 0.3269, 0.5864], ["O", 0.6272, 0.6339, 0.9787], ["Ta", 0.1499, 0.7775, 0.5262], ["Si", 0.7594, 0.8957, 0.754], ["Si", 0.9425, 0.407, 0.9384], ["O", 0.1185, 0.3216, 0.7967], ["Si", 0.9002, 0.0182, 0.8737], ["O", 0.5747, 0.6259, 0.9015], ["O", 0.6509, 0.272, 0.9543], ["O", 0.7282, 0.264, 0.5224], ["Si", 0.0835, 0.4991, 0.5177], ["O", 0.4596, 0.7269, 0.516], ["O", 0.3578, 0.3254, 0.4723], ["O", 0.7209, 0.0298, 0.7558]]}, "definitions": "The barrier for holes is the channel's valence edge less the insulator's, and that for electrons is the insulator's conduction edge less the channel's. By our own rule, the glass's valence edge passes over one filled level for every 20 anions, which in oxides usually puts it 0.2 to 0.7 eV under the highest, and with nitrogen can put it further. Its conduction edge passes over up to as many empty levels that are spread over fewer than ten atoms.", "run_times": ["r²SCAN and HSE06 on the channel's crystal in our DFT code (8 atoms): 28 s on 16 vCPUs (AMD EPYC).", "melt, quench and vibrations of the glass with PET-MAD, 6 runs (107 atoms): 2,480 to 3,565 s each on 4 vCPUs (AMD EPYC).", "r²SCAN relaxation of the glass in our DFT code, 6 runs (107 atoms): 156 to 542 s each on 16 vCPUs (Intel Xeon).", "levels of the glass in our DFT code, once with HSE06 and twice with dielectric-dependent PBE0, 6 runs (107 atoms): 221 to 719 s each on 16 vCPUs (AMD EPYC, Intel Xeon).", "melt and quench of the insulator on the channel with PET-MAD, 10 runs (248 atoms): 634 to 2,780 s each on 16 vCPUs (AMD EPYC, Intel Xeon).", "r²SCAN relaxation of the stack in our DFT code, 10 runs (248 atoms): 253 to 411 s each on 16 vCPUs (AMD EPYC, Intel Xeon)."]}